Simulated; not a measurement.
{"formula": "Mg3In2Ga", "space_group": "Cmmm", "property": "relaxed structure and formation energy", "method": {"name": "r²SCAN", "program": "dft", "known_error": "On alloys and other crystals with few anions or none in our tests, it missed measured formation enthalpies by 0.05 eV per atom and volumes by 1.5% on average. Its competing phases and elements may have used any of our builds. Put on one zero, their energies agreed within 0.13 meV per atom in nine of ten, but about one magnetic run in fifty ended in another state."}, "notes": ["A learned potential took the relaxation's first steps, and DFT finished it. No distortion of lower symmetry was looked for, except any that an order of spins or orbitals brings, so the crystal may be unstable against one.", "The hull is built from a list of measured and predicted phases of these elements, in the same method. Most of those were relaxed by a learned potential and then loosely by DFT, which in a few left the potential's cell as it was.", "The states at the Fermi level are averaged over about 0.1 eV.", "A label such as Mg1 counts that element's sites, in the structure's order.", "The formation energy is relative to hcp Mg, tetragonal In and α-Ga.", "Our list of phases has no other structure of this formula, so none was compared."], "values": {"formation_energy_eV_per_atom": -0.123, "energy_above_hull_meV_per_atom": 26, "cohesive_energy_eV_per_atom": 2.25, "band_gap_eV": 0.0, "states_at_fermi_level_per_eV_per_atom": 0.37, "unenhanced_sommerfeld_coefficient_mJ_per_K2_per_mol_of_atoms": 0.88, "density_g_per_cm3": 4.83, "volume_Å3_per_atom": 21.32, "magnetic_order": "none", "dimensions_of_bonding": 3, "is_polar": false, "nearest_neighbours_Å": {"Mg–Ga": 2.97, "Mg–In": 3.02, "In–In": 3.15}, "neighbours": {"Mg1": "6 In (2 at 3.02, 2 at 3.14 and 2 at 3.17 Å), 2 Ga at 3.06 Å and 4 Mg at 3.18 Å [cuboctahedron]", "Mg2": "3 Ga (1 at 2.97 and 2 at 2.98 Å), 5 In at 3.04 to 3.24 Å and 4 Mg (2 at 3.09 and 2 at 3.18 Å) [cuboctahedron]", "In1": "8 Mg (4 at 3.14 and 4 at 3.24 Å) and 4 In at 3.16 Å [cuboctahedron]", "In2": "8 Mg (4 at 3.02 and 4 at 3.04 Å) and 4 Ga at 3.16 Å [cuboctahedron]", "In3": "4 In (2 at 3.15 and 2 at 3.16 Å) and 8 Mg (2 at 3.17, 2 at 3.18 and 4 at 3.19 Å) [cuboctahedron]", "Ga": "8 Mg (2 at 2.97, 4 at 2.98 and 2 at 3.06 Å), 2 Ga at 3.14 Å and 2 In at 3.16 Å [cuboctahedron]"}, "lowest_mixture_of_other_formulas": [{"formula": "MgIn", "space_group": "P4/mmm", "share_of_atoms": 0.667, "formation_energy_eV_per_atom": -0.136, "structure_is_from": "the Materials Project"}, {"formula": "MgGa", "space_group": "Cmcm", "share_of_atoms": 0.333, "formation_energy_eV_per_atom": -0.173, "structure_is_by_analogy": true}], "energy_above_that_mixture_meV_per_atom": 26}, "structure": {"cell": {"a": 4.417, "b": 13.491, "c": 8.585}, "sites": [["Mg", "4k", 0, 0, 0.2594], ["Mg", "8n", 0, 0.3303, 0.2678], ["In", "2b", 0.5, 0, 0], ["In", "2c", 0.5, 0, 0.5], ["In", "4i", 0, 0.167, 0], ["Ga", "4j", 0, 0.1675, 0.5]], "relaxed_in": "r²SCAN", "before_relaxation": {"source": "a calculated one from the Alexandria database", "space_group": "Cmmm", "cell": {"a": 4.572, "b": 13.528, "c": 8.555}, "sites": [["Mg", "4k", 0, 0, 0.2581], ["Mg", "8n", 0, 0.3305, 0.2626], ["In", "2b", 0.5, 0, 0], ["In", "2c", 0.5, 0, 0.5], ["In", "4i", 0, 0.1662, 0], ["Ga", "4j", 0, 0.1693, 0.5]]}}, "notes_on_the_results": {"notes": ["The relaxed crystal is itself among the listed phases, one from Alexandria.", "No moments survive from a start with parallel spins."]}, "run_times": {"relaxation_and_ground_state": ["The learned potential PET-MAD, first guess at the structure, which DFT may not use (12 atoms): 13 s on 4 vCPUs (Intel Xeon).", "r²SCAN single point, 3 runs (12 atoms): from 12 s (120 k-points, light settings) to 20 s (120 k-points, spin-polarised, light settings) on 4 vCPUs (AMD EPYC), summing to 47 s.", "r²SCAN single point (12 atoms, 400 k-points): 9 s on 16 vCPUs (AMD EPYC).", "r²SCAN relaxation, 2 runs (12 atoms): 10 s (144 k-points, 5 steps) and 16 s (400 k-points, 6 steps) on 16 vCPUs (AMD EPYC).", "r²SCAN single point with band energies (12 atoms, 162 k-points, bands at 168 k-points): 13 s on 16 vCPUs (AMD EPYC).", "Together these used 17 vCPU-minutes."]}}